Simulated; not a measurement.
{"formula": "Tl2BaPaSe4", "space_group": "P2/m", "property": "magnetic ground state among collinear orders", "method": {"name": "r²SCAN+rVV10", "program": "dft", "known_error": "On compounds of Ce, Yb and the actinides in our tests, it told rightly whether a magnet has a net moment or is an antiferromagnet in 29 of 41, and gave moments to 30 of 43 that have no magnetic order. Its competing phases and elements may have used any of our builds. Put on one zero, their energies agreed within 0.13 meV per atom in nine of ten, but about one magnetic run in fifty ended in another state."}, "notes": ["The moments are spins alone, and a site's is that within a sphere whose radius is about 0.4 of its atom's shortest bond.", "The values with spin–orbit coupling rest on a further run, with no atom moved and the spins started along c. All the others leave it out.", "The polarisation is averaged over about 0.1 eV.", "Few compounds of Pa have been made, so a missing competing phase is likelier than usual.", "A partly filled 5f shell has several states in r²SCAN, and a calculation can end in one that is up to 0.1 eV per atom above the lowest, with another gap and another ranking of the magnetic orders.", "The moments on protactinium are the spins alone, without the orbital moment, which opposes the spin and is usually as large or larger. The real moments on protactinium, and their order, may be quite different, or they may vanish.", "r²SCAN+rVV10 can give a metal moments that are too large, or that the real one lacks, and can choose the wrong order."], "caution": "Some of these results are doubtful; see the notes after them.", "values": {"magnetic_order": "ferromagnetic", "kind_of_order_is_decided_in_this_method": false, "net_moment_μB_per_formula_unit": 1.0, "magnetisation_T": 0.045, "site_moments_μB": {"Pa": 0.87}, "spin_polarisation_at_fermi_level_percent": 100, "whole_band_gap_of_the_insulating_spin_eV": 1.57, "with_spin_orbit": {"sizes_of_spin_moments_μB": {"Pa": 0.76}, "net_spin_moment_μB_per_formula_unit": 0.91}, "without_it_on_the_same_k_points": {"sizes_of_spin_moments_μB": {"Pa": 0.87}, "net_spin_moment_μB_per_formula_unit": 1.0}, "list_of_orders": [{"order": "parallel spins", "energy_meV_per_magnetic_atom": 0}, {"order": "spins opposed in none of the Pa–Pa pairs at 4.34 Å, none at 7.83 Å and all at 7.98 Å", "energy_meV_per_magnetic_atom": 0.1}, {"order": "spins opposed in none of the Pa–Pa pairs at 4.34 Å, all at 7.83 Å and all at 7.98 Å", "energy_meV_per_magnetic_atom": 4.2}, {"order": "spins opposed in none of the Pa–Pa pairs at 4.34 Å, all at 7.83 Å and none at 7.98 Å", "energy_meV_per_magnetic_atom": 6.3}, {"order": "spins opposed in all of the Pa–Pa pairs at 4.34 Å, all at 7.83 Å and none at 7.98 Å", "energy_meV_per_magnetic_atom": 8.3}]}, "structure": {"cell": {"a": 7.832, "b": 4.343, "c": 7.982, "beta": 108.1}, "sites": [["Tl", "1a", 0, 0, 0], ["Tl", "1e", 0.5, 0.5, 0], ["Ba", "1f", 0, 0.5, 0.5], ["Pa", "1g", 0.5, 0, 0.5], ["Se", "2m", 0.2785, 0, 0.7181], ["Se", "2n", 0.2876, 0.5, 0.287]], "relaxed_in": "r²SCAN+rVV10", "starting_structure": "a calculated one from the Alexandria database"}, "ground_state": {"method": "r²SCAN+rVV10", "program": "dft", "energy_above_hull_meV_per_atom": 71}, "notes_on_the_results": {"notes": ["By their coarse meshes of k-points, the list's energies can be several meV off.", "The magnetic order is undecided, since the lowest states are too close to rank with confidence. One of them has opposed spins and no net moment, and the values are for another.", "No state is clearly lower than this one, of those found from ten collinear starts. The list's distances and energies, per Pa, are from rougher runs with fewer k-points, on the structure relaxed from parallel spins. With the full k-points, and relaxed only where that promised a gain, the best other state lies 0.1 meV per Pa lower. That is so slight that parallel spins are shown by convention. The list leaves out further states, from +8.4 up.", "It is a half-metal, with its gap in the minority spin. r²SCAN puts the filled 5f levels of protactinium too high and the empty ones too low, which can close a gap, and then makes its magnetic order and spin polarisation unreliable.", "Spin–orbit coupling takes the ground state's density of states at the Fermi level from 0.21 to 0.39 per eV per atom."]}}